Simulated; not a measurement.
{"formula": "MgGeO3", "space_group": "R-3", "property": "point defect", "of": {"defect": "interstitial O"}, "method": {"name": "HSE06 supercell at one k-point, with the atoms held where r²SCAN left them after a search in PBEsol, and corrected for its size", "program": "VASP 6.6.1, with our DFT code for the band gap and the permittivities, and pydefect 0.10.1 for the correction", "known_error": "This sort of defect wasn't checked systematically, but donors' levels deeper than 0.1 eV were 0.3 eV from measured ones on average, and anion vacancies' 0.5 eV."}, "notes": ["Each charge's spin was chosen at a k-point that splits degenerate levels, and in PBEsol unless another came close there, so a higher one may be the true one. Only its likeliest places were calculated, so a lower one may have been missed. Only the nearest neighbours are listed, so longer bonds may be left out.", "The remaining notes are on the crystal's structure and ground state.", "The measured crystal that matches it was made under high pressure, and may be only metastable at normal pressure.", "A real form can lie above another if it is made at high pressure or temperature. DFT can also misrank two forms, as r²SCAN puts rutile above anatase, and hcp Co above bcc.", "The gap in r²SCAN is typically 20 to 30% too narrow, by our tests."], "caution": "Some of these results are doubtful; see the notes after them.", "structure": {"cell": {"a": 4.943, "c": 13.749}, "sites": [["Mg", "6c", 0, 0, 0.1415], ["Ge", "6c", 0, 0, 0.3463], ["O", "18f", 0.0175, 0.3759, 0.9227]], "relaxed_in": "r²SCAN", "starting_structure": "a measured one from the Crystallography Open Database"}, "values": {"host_band_gap_eV": 5.94, "stable_charges": [2, 1, 0, -2], "transition_levels": [{"charges": "+2/+1", "above_valence_band_eV": 0.77, "below_conduction_band_eV": 5.16}, {"charges": "+1/0", "above_valence_band_eV": 1.52, "below_conduction_band_eV": 4.42}, {"charges": "0/-2", "above_valence_band_eV": 4.34, "below_conduction_band_eV": 1.59}]}, "ground_state": {"method": "r²SCAN", "program": "our DFT code", "energy_above_hull_meV_per_atom": 9, "magnetic_order": "none"}, "notes_on_the_results": {"notes": ["Charges from +2 to −2 were calculated, in a supercell of 80 atoms whose images lie 9.9 Å apart. There, at one mean-value k-point, away from Γ, VASP relaxed 20 defect structures with PBEsol, and then, with r²SCAN, the best at each charge that the defect held. A relaxation stops, often at its first step in the second functional, once it is predicted to gain under 4 meV more in the first or 8 meV in the second, and that gain is counted. One that runs out of steps may have up to 50 meV left. The size correction (after Kumagai and Oba) uses a static permittivity of 10.2.", "VASP then ran HSE06 on five of the defect's structures and on the perfect cell, with the atoms held. Those are the states that were stable in r²SCAN or might become so, and the hybrid hasn't tested any other charge. The valence-band top is the perfect cell's highest level, moved by r²SCAN's step from its k-point to the true top, and the gap of 5.9 eV is HSE06's by our DFT code.", "As the Fermi level rises through the gap, the defect's charge goes from +2 to +1, then 0, then −2. (+2/+1) lies 0.77 eV above the valence-band top and 5.16 eV below the conduction-band bottom. (+1/0) lies 1.52 eV above the valence-band top and 4.42 eV below the conduction-band bottom. (0/−2) lies 4.34 eV above the valence-band top and 1.59 eV below the conduction-band bottom. It takes more than one electron at once (negative U), and there the charge −1 lies 0.13 eV higher.", "Counting from the valence-band top, the study from r²SCAN's energies, in the same gap, has (+2/+1) at 0.62 eV; (+1/0) at 1.63 eV; (0/−2) at 4.28 eV.", "At a charge of −2, it has 2 Ge at 1.92 to 2.04 Å, 2 Mg at 2.10 Å and 3 O at 2.25 to 2.34 Å, and one O atom has moved 1.0 Å away from it. At a charge of 0, it has 1 O at 1.48 Å, and one O atom has moved 0.7 Å away from it. At a charge of +1, with one unpaired electron and 74% of the atoms' spin on two O, it has 1 O at 1.35 Å. At a charge of +2, it has 2 O at 1.45 to 1.50 Å.", "At a charge of +1, HSE06 leaves a force of 1.4 eV/Å, net of any in the perfect cell, on an atom, so that state might gain up to some tenths of an eV by relaxing.", "In the study in r²SCAN, the last hole at a charge of +2 is bound hardly more deeply, if at all, than one that traps itself in the perfect crystal, which gains 0.81 eV with its self-interaction avoided. So it may belong or pass to the host, and that charge may not be stable. HSE06 often makes so wide a gap too narrow, by a few tenths of an eV or, in the widest, by over 2 eV, so levels may lie further from one edge or both than is given, and one just inside the true gap may be missed.", "The remaining notes are on the crystal's structure and ground state.", "The crystal lies 9 meV per atom above another structure of this formula, a measured one (COD 9000963) in space group C2/c."]}, "run_times": {"this_property": ["Our DFT code, r²SCAN single point (10 atoms, 100 k-points): 6 s on 4 vCPUs (AMD EPYC).", "Our DFT code, HSE06 single point with band energies (10 atoms, 4×4×4 k-mesh, bands at 2 k-points): 13 s on 16 vCPUs (AMD EPYC).", "Our DFT code, r²SCAN single point with band energies (10 atoms, 6×6×6 k-mesh, bands at 4 k-points): 7 s on 4 vCPUs (AMD EPYC).", "Our DFT code, r²SCAN DFPT Γ-point phonons, permittivity and Born charges with their ground state (10 atoms, 100 k-points, further k-points of its own for the field's response): 8 s on 16 vCPUs (AMD EPYC).", "pydefect, finite-size charge corrections, 22 runs: 2 to 3 s each on 4 vCPUs, summing to 58 s.", "Its runs, timed or not, include those on the perfect crystal, and the semilocal search for the defect's structures."]}}